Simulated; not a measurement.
{"formula": "HfSb", "space_group": "P2_13", "property": "optical response and colour of a metal", "method": {"name": "r²SCAN", "program": "dft", "known_error": "In our tests on 21 metals, its reflectance near 633 nm missed the measured one by 4 percentage points in the median, but by 19 to 28 in copper, TiN and AuAl₂, and in an earlier test by 38 in VN."}, "notes": ["The spectrum is that of independent particles, without local fields or spin–orbit coupling. The free electrons' damping isn't calculated, but taken as 0.1 eV. The transitions between bands are smeared by 0.1 eV, and their lifetimes, which would smooth peaks and dips, are left out.", "A reflectance is a flat surface's at normal incidence, and the colour is that of its mirror reflection in daylight. They and ε are means over polarisations. The film is free-standing and has that mean ε, and the sunlight is AM1.5G. The sphere is far smaller than the wavelength, and a value for a range is a mean over photon energy.", "The lowest plasmon is taken as the first energy at which ε₁ rises through zero with an ε₂ under 2, or under 5 if that zero is sharp. The strongest peak of energy loss can lie far higher. Over 8 eV ε₁ often grazes zero, so the plasmon can be many eV wide, and another zero could have counted. Its energy hasn't been tested against measurement.", "The remaining notes are on the crystal's structure and ground state.", "A real form can lie above another if it is made at high pressure or temperature. DFT can also misrank two forms, as r²SCAN puts rutile above anatase, and hcp Co above bcc."], "structure": {"cell": {"a": 5.611}, "sites": [["Hf", "4a", 0.106, 0.106, 0.106], ["Sb", "4a", 0.4068, 0.4068, 0.4068]], "relaxed_in": "r²SCAN", "starting_structure": "a calculated one from the Materials Project"}, "values": {"unscreened_plasma_energy_of_free_electrons_eV": 4.1, "lowest_plasmon_eV": 18.01, "interband_onset_eV": null, "reflectance_percent": {"450 nm": 46, "550 nm": 46, "633 nm": 48, "650 nm": 48}, "permittivity_at_633_nm": {"ε1": 8.3, "ε2": 19}, "interband_ε2": {"0.5 eV": 22, "0.75 eV": 16, "1 eV": 15, "1.25 eV": 19, "1.5 eV": 18, "2 eV": 18, "3 eV": 16, "5 eV": 14}, "colour_CIELAB": {"L*": 74, "a*": 0, "b*": 1, "C*": 1}, "sunlight_absorbed_by_an_opaque_piece_percent": 50, "daylight_through_a_10_nm_film_percent": 25, "absorption_of_a_small_sphere_in_water_um2_per_um3": {"400 to 700 nm": 11, "700 to 1350 nm": 5.4}, "mean_interband_ε2_from_800_to_2500_nm": 17}, "ground_state": {"method": "r²SCAN", "program": "dft", "energy_above_hull_meV_per_atom": 12, "magnetic_order": "none"}, "notes_on_the_results": {"notes": ["The mean ε₁ first rises through zero at 0.89 eV, but with an ε₂ of 16 that is too damped to count as a plasmon. The lowest zero that is sharp, or has little loss, is the plasmon at 18.01 eV.", "Up to 8 eV, the mean ε₂ of the transitions between bands has a local peak of 19 at 1.4 eV. It is already over 1 at 0.3 eV, the lowest energy that is looked at, so no onset is given. A clear window, in which it stays under 1 just above the plasmon, is looked for only where the plasmon lies under 5 eV.", "Between 0.5 and 5 eV, a small sphere of it in water absorbs with its most prominent peak at 4.76 eV, where its cross-section for each volume is 39 μm² per μm³ and ε is −0.44 + 12i. The sphere's plasmon needs ε₁ near −3.5 and a small ε₂.", "The remaining notes are on the crystal's structure and ground state.", "The crystal lies 12 meV per atom above another structure of this formula, one from the Materials Project in space group Cmcm."]}, "run_times": {"this_property": ["r²SCAN single point with independent-particle optics (8 atoms, 432 k-points, 71 empty bands): 23 min on 4 vCPUs (AMD EPYC)."]}}